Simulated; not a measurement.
{"film": "borosilicate glass with four B to 15 Si", "guest": "Rh", "charge": "+1", "method": "Plane-wave PAW DFT in our DFT code, at Γ, in fixed periodic cells with one added atom of the guest. Many starts were proposed by a learned potential, and r²SCAN found every structure here, with a cutoff of 330 eV, coarse grids and a held total spin. Energies are single points at those structures, with a free spin and the program's search for lower electronic states, in r²SCAN, r²SCAN+rVV10 and PBEsol at 570 eV, and in HSE06 and DD-PBE0 at 510 eV. (The cutoffs are smooth, and the program's warnings quote their upper ends, 10% higher.) Another method may prefer another site, spin or path than r²SCAN's. DD-PBE0 is PBE0 with 1/ε∞ of exact exchange, here 0.47. A full shell with a wide gap was tested for a magnetic state only in r²SCAN. There is no spin–orbit coupling, and no thermal or zero-point term. A cell's highest filled and lowest empty Kohn–Sham levels are given where they lie at the guest, shifted for its images, which can put them outside the gap.", "cells": "The film is modelled by 5 periodic cells, with no surface, which were chosen from 12 for a low energy and a wide gap. Each was built from chosen groups, with no dangling bond, by Wooten, Winer and Weaire's bond switching on our own rough springs, at a chosen 2.12 g/cm³, so its chemistry is assumed, and a deposited film has more defects. The learned potential PET-MAD-S 1.6 then relaxed each, with or without a brief anneal, and kept whichever of 40 or more local disturbances lowered it, and r²SCAN+rVV10 relaxed it to zero stress. This record uses 2 of them.", "check_against_measurements": "This film and charge haven't been checked. In the method's main check, which it missed, singly charged ions' barriers in SiO₂ and As₂Se₃ were about a quarter too low. Six looser comparisons were from 56% too low to 31% too high, and four disputed or doubtful measurements were missed by factors of 2 to 9.", "known_errors": "Cells' barriers scatter by a median 21% of their mean. A missed chain leaves a barrier too high, and a missed site too low. Searched twice as hard from another seed, 11 barriers under 2.8 eV moved by a mean of 7% (37% at worst). Higher ones are usually too high: 11 moved by a mean of 12% (39% at worst), mostly downwards. The RPA, at r²SCAN's structures, differed from 113 full shells' barriers by a mean of 4%, and VASP's r²SCAN from 14 barriers by 1%. In cells four times as large, 9 barriers at charge +1 moved by a mean of 1.4%, and 3 other saddles weren't found again. Real films have rarer and deeper traps, and other defects, than a few small cells do.", "film_alone": {"atoms_in_a_cell": {"Si": 30, "B": 8, "O": 72}, "density_g_per_cm3": 2.11, "r²SCAN_permittivity_at_Γ_as_a_median_of_three_cells": {"static": 3.62, "optical": 2.11}, "gap_at_Γ_eV": {"r²SCAN": 6.36, "r²SCAN+rVV10": 6.22, "PBEsol": 5.68, "HSE06": 7.48, "DD-PBE0": 10.54}}, "definitions": "A cell's barrier is the highest top on the lowest chain of hops found that takes the guest from its lowest site to a site at least 10 Å away, and counts from the lowest site. The search, in r²SCAN, pulled the guest from the low sites in many directions, ran elastic bands between some of them, converged the saddles that mattered, and relaxed to both sides of each. The other methods were run only at the first site and r²SCAN's one or two highest tops, so they can miss their own highest. It's that atom's own barrier, with no field and no other defect. The charge is the whole cell's, and the barrier has no correction for its images. The film's strain energy is that of its atoms as they stand, with the guest taken away, over the untouched film. Its lasting change compares the last site with the first, each emptied and relaxed. Two of the film's atoms count as bonded up to 0.33 Å over their covalent radii's sum, unless both are Si, Ge, B or P and they share two or more N, O or C neighbours. A bond is listed as broken or made only if their distance also changes by over 0.5 Å, and a metal's contacts with metals, Si or Ge aren't listed.", "this_charge's_mean_energy_over_the_stablest_at_mid-gap_eV": {"r²SCAN": 0.0, "HSE06": 0.0}, "mean_barrier_eV": {"r²SCAN": 0.56, "r²SCAN+rVV10": 0.59, "PBEsol": 0.63, "HSE06": 0.44, "DD-PBE0": 0.5}, "methods_spread_percent_of_r²SCAN's": 34, "methods_agree_on_the_cells'_order": true, "rates": {"about": "log₁₀ of the rate a second of such a move, from each method's mean barrier, with an assumed prefactor of 10¹³ a second, no field, and the film and the charge unchanged. An error of 0.2 eV is 1.5 powers of ten at 400 °C.", "100 °C": {"r²SCAN": 5.4, "r²SCAN+rVV10": 5.0, "PBEsol": 4.5, "HSE06": 7.1, "DD-PBE0": 6.2, "r²SCAN's_slowest_and_fastest_cells": [4.7, 6.3]}, "400 °C": {"r²SCAN": 8.8, "r²SCAN+rVV10": 8.6, "PBEsol": 8.3, "HSE06": 9.7, "DD-PBE0": 9.3, "r²SCAN's_slowest_and_fastest_cells": [8.4, 9.3]}}, "by_cell": {"cell 1": {"search": "183 pulls and 6 bands met 76 sites and 26 converged saddles, in 7,285 force calls, of which the last 4,123 gained little or nothing.", "barrier_eV": {"r²SCAN": 0.5, "r²SCAN+rVV10": 0.55, "PBEsol": 0.64, "HSE06": 0.37, "DD-PBE0": 0.36}, "r²SCAN": {"lowest_site": {"film's_bonds_changed": "none", "neighbours_Å": "O 2.22, O 2.31, O 2.34, O 2.50, B 2.59", "guest's_Bader_charge_e": 0.75, "cell's_moment_μB": 2.0, "guest's_Hirshfeld_moment_μB": 1.8, "highest_filled_level": {"over_the_film's_valence_edge_eV": 1.03, "share_on_the_guest": 0.89}, "lowest_empty_level": {"over_the_film's_valence_edge_eV": 3.08, "share_on_the_guest": 0.88}, "film's_strain_energy_eV": 0.47, "atoms_within_3.6_Å_of_the_guest_xyz": "O 1.34 -1.27 1.23; O 1.48 0.98 -1.48; O -0.88 1.83 -1.16; O -0.26 -1.83 -1.68; B -0.83 -2.39 -0.55; Si 0.58 2.32 -1.71; O -2.17 -2.18 -0.39; O -0.12 -3.19 0.30; O 1.75 0.89 2.55; Si 1.32 -2.91 0.95; Si 2.42 -0.52 2.25; O -1.97 2.68 1.09; Si -2.07 2.79 -0.52; Si 2.94 0.44 -2.00"}, "highest_top": {"distance_from_the_lowest_site_Å": 9.0, "film's_bonds_changed_since_then": "none", "neighbours_Å": "O 2.28, O 2.31", "guest's_Bader_charge_e": 0.78, "cell's_moment_μB": 2.0, "guest's_Hirshfeld_moment_μB": 1.87, "highest_filled_level": {"over_the_film's_valence_edge_eV": 0.57, "share_on_the_guest": 0.92}, "lowest_empty_level": {"over_the_film's_valence_edge_eV": 2.42, "share_on_the_guest": 0.93}, "film's_strain_energy_eV": 0.38, "atoms_within_3.6_Å_of_the_guest_xyz": "O -1.39 0.85 1.59; O 1.28 -1.47 1.24; O 0.45 -2.79 -0.76; Si 1.82 -2.40 -0.01; O -2.92 1.15 -0.52; O 2.72 -1.48 -0.99; Si -0.63 0.88 3.07; Si -2.59 1.79 0.94; Si 0.57 -1.90 2.68; O 0.12 -0.51 3.32"}, "hops": [{"top_eV": 0.4, "neighbours_at_the_top_Å": "O 2.29, O 2.31", "next_site_eV": 0.14, "neighbours_there_Å": "O 2.37, O 2.40, O 2.41, O 2.50", "guest_moves_Å": 2.7, "film's_largest_move_Å": 0.5, "lesser_sites_passed": 2}, {"top_eV": 0.37, "neighbours_at_the_top_Å": "O 2.24, O 2.31, O 2.47, O 2.59", "next_site_eV": 0.03, "neighbours_there_Å": "O 2.26, O 2.26, O 2.43, O 2.48", "guest_moves_Å": 3.5, "film's_largest_move_Å": 0.4, "lesser_sites_passed": 2}, {"top_eV": 0.23, "neighbours_at_the_top_Å": "O 2.40, O 2.41, O 2.42, O 2.58", "next_site_eV": 0.07, "neighbours_there_Å": "O 2.29, O 2.41, O 2.42, O 2.56", "guest_moves_Å": 1.4, "film's_largest_move_Å": 0.2}, {"top_eV": 0.41, "neighbours_at_the_top_Å": "O 2.29, O 2.52, O 2.58", "next_site_eV": 0.03, "neighbours_there_Å": "O 2.32, O 2.35, O 2.35", "guest_moves_Å": 4.1, "film's_largest_move_Å": 0.2, "lesser_sites_passed": 2}, {"top_eV": 0.34, "neighbours_at_the_top_Å": "O 2.30, O 2.63", "next_site_eV": 0.06, "neighbours_there_Å": "O 2.36, O 2.36, O 2.41", "guest_moves_Å": 2.5, "film's_largest_move_Å": 0.3, "lesser_sites_passed": 2}, {"top_eV": 0.5, "neighbours_at_the_top_Å": "O 2.28, O 2.31", "next_site_eV": 0.21, "neighbours_there_Å": "O 2.28, O 2.35, O 2.40", "guest_moves_Å": 4.4, "film's_largest_move_Å": 0.3, "lesser_sites_passed": 3}], "film's_bonds_changed_at_the_end": "none", "lasting_change_in_the_film_eV": 0.0}}, "cell 2": {"search": "128 pulls and 9 bands met 73 sites and 13 converged saddles, in 6,350 force calls, of which the last 3,798 gained little or nothing.", "barrier_eV": {"r²SCAN": 0.62, "r²SCAN+rVV10": 0.64, "PBEsol": 0.62, "HSE06": 0.52, "DD-PBE0": 0.64}, "r²SCAN": {"lowest_site": {"film's_bonds_changed": "none", "neighbours_Å": "O 2.38, O 2.39, O 2.53, O 2.55, O 2.61", "guest's_Bader_charge_e": 0.76, "cell's_moment_μB": 2.0, "guest's_Hirshfeld_moment_μB": 1.83, "highest_filled_level": {"over_the_film's_valence_edge_eV": 1.4, "share_on_the_guest": 0.92}, "lowest_empty_level": {"over_the_film's_valence_edge_eV": 3.4, "share_on_the_guest": 0.89}, "film's_strain_energy_eV": 0.54, "atoms_within_3.6_Å_of_the_guest_xyz": "O -1.29 -0.99 1.74; O 1.64 -1.31 1.15; O -1.58 -1.95 -0.33; O -1.02 1.63 -1.68; O 1.58 1.25 -1.66; B -1.76 -2.08 1.03; O 2.70 1.01 0.93; Si 2.98 -0.54 0.60; Si 0.42 2.21 -2.25; O 3.00 -0.79 -1.00; B -2.51 -1.87 -1.33; B 1.52 -2.64 1.52; Si 2.70 0.21 -2.25; O -1.20 1.32 3.05; O -2.59 2.20 1.06; Si -1.77 -0.19 3.09"}, "highest_top": {"distance_from_the_lowest_site_Å": 8.7, "film's_bonds_changed_since_then": "none", "neighbours_Å": "O 2.31, O 2.33", "guest's_Bader_charge_e": 0.79, "cell's_moment_μB": 2.0, "guest's_Hirshfeld_moment_μB": 1.87, "highest_filled_level": {"over_the_film's_valence_edge_eV": 0.75, "share_on_the_guest": 0.9}, "lowest_empty_level": {"over_the_film's_valence_edge_eV": 2.58, "share_on_the_guest": 0.9}, "film's_strain_energy_eV": 0.51, "atoms_within_3.6_Å_of_the_guest_xyz": "O 1.95 -0.80 0.95; O -2.02 -1.11 -0.29; O 1.56 -1.99 -1.20; B -1.73 -1.77 -1.50; Si 1.84 -2.35 0.35; B 2.28 -0.29 2.21; O -1.56 1.21 2.57; O 0.53 -3.06 0.97; O -1.76 -1.06 -2.65; O -1.14 1.43 -3.05; Si -3.25 -1.29 0.81"}, "hops": [{"top_eV": 0.32, "neighbours_at_the_top_Å": "O 2.28, O 2.37", "next_site_eV": 0.03, "neighbours_there_Å": "O 2.21, O 2.31, O 2.39, O 2.62", "guest_moves_Å": 1.8, "film's_largest_move_Å": 0.4}, {"top_eV": 0.26, "top_is": "the highest point of a pull or a band, as no saddle converged", "neighbours_at_the_top_Å": "O 2.36, O 2.43, O 2.46", "next_site_eV": 0.07, "neighbours_there_Å": "O 2.28, O 2.30, O 2.54, O 2.55", "guest_moves_Å": 2.9, "film's_largest_move_Å": 1.0, "lesser_sites_passed": 1}, {"top_eV": 0.54, "top_is": "the highest point of a pull or a band, as no saddle converged", "neighbours_at_the_top_Å": "O 2.31, O 2.41, O 2.43, O 2.50, O 2.61", "next_site_eV": 0.46, "neighbours_there_Å": "O 2.22, O 2.23, O 2.61, O 2.63", "guest_moves_Å": 1.7, "film's_largest_move_Å": 1.4, "lesser_sites_passed": 1}, {"top_eV": 0.58, "neighbours_at_the_top_Å": "O 2.27, O 2.31, B 2.42, O 2.42", "next_site_eV": 0.45, "neighbours_there_Å": "O 2.34, O 2.41, O 2.44, B 2.47, O 2.51", "guest_moves_Å": 1.3, "film's_largest_move_Å": 0.4}, {"top_eV": 0.59, "neighbours_at_the_top_Å": "O 2.28, O 2.33", "next_site_eV": 0.5, "neighbours_there_Å": "O 2.38, O 2.40, O 2.45", "guest_moves_Å": 1.4, "film's_largest_move_Å": 0.4}, {"top_eV": 0.62, "neighbours_at_the_top_Å": "O 2.31, O 2.33", "next_site_eV": 0.09, "neighbours_there_Å": "O 2.40, O 2.41, O 2.47, O 2.48, O 2.57", "guest_moves_Å": 2.7, "film's_largest_move_Å": 0.4, "lesser_sites_passed": 1}], "film's_bonds_changed_at_the_end": "none", "lasting_change_in_the_film_eV": 0.0}}}, "run_times": ["further relaxations at one charge, in r²SCAN at the searches' cutoff, in our DFT code, 2 runs (111 atoms): 194 to 292 s each on one H100.", "a stretch of the search for hops, in r²SCAN at the searches' cutoff, in our DFT code, 2 runs (111 atoms): 2,155 to 2,412 s each on one H100.", "single points in r²SCAN, with the search for lower states, in our DFT code, 6 runs (110 to 111 atoms): 126 to 1,584 s each on 8 vCPUs (AMD EPYC 9755, Intel Xeon).", "single points in r²SCAN, then r²SCAN+rVV10, then PBEsol, with the search for lower states, in our DFT code, 6 runs (111 atoms): 187 to 387 s each on 8 vCPUs (AMD EPYC 9755).", "single points in HSE06, then DD-PBE0, with the search for lower states, in our DFT code, 6 runs (111 atoms): 35 to 51 s each on one H100.", "relaxations of the film with the guest taken out, in r²SCAN at the searches' cutoff, in our DFT code, 2 runs (110 atoms): 224 to 230 s each on 4 vCPUs (AMD EPYC 9755)."]}